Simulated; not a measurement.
{"formula": "Sr5Ti5O13", "space_group": "P-1", "property": "refractive index and optical absorption", "method": {"name": "r²SCAN+U by independent particles, moved to HSE06's gap, without excitons, local fields, phonons or spin–orbit coupling", "program": "dft", "known_error": "We have no test on magnets, and in our tests on 54 other crystals with direct gaps over 1.2 eV, it missed the refractive index measured below the gap by 3% on average."}, "notes": ["Those differ slightly, which adds to the error of any difference between the runs, and can by itself fail a check.", "HSE06 can hold up moments and open a false gap in a compound that is really a metal, as many with one d electron or a mixed valence are.", "The onsets share the error of HSE06's gap. In our tests on seven magnetic oxides of Ti or V, HSE06's gap was 0.9 to 2.2 eV wider than the measured one.", "The remaining notes are on the crystal's structure and ground state.", "r²SCAN+U can choose the wrong magnetic order, or give one to a crystal that really has none.", "A U can give moments to a compound with one d electron that really has none, as it does the metal SrVO₃, and VO₂, whose ions really pair."], "caution": "Some of these results are doubtful; see the notes after them.", "structure": {"cell": {"a": 5.581, "b": 6.809, "c": 8.735, "alpha": 76.15, "beta": 71.01, "gamma": 90.85}, "sites": [["Sr", "1a", 0, 0, 0], ["Sr", "2i", 0.2012, 0.8026, 0.6022], ["Sr", "2i", 0.4007, 0.5832, 0.1992], ["Ti", "1c", 0, 0.5, 0], ["Ti", "2i", 0.207, 0.2916, 0.6072], ["Ti", "2i", 0.3953, 0.0988, 0.1952], ["O", "1h", 0.5, 0.5, 0.5], ["O", "2i", 0.0959, 0.4356, 0.7808], ["O", "2i", 0.1243, 0.8724, 0.2913], ["O", "2i", 0.1952, 0.289, 0.0804], ["O", "2i", 0.2679, 0.2133, 0.4014], ["O", "2i", 0.3035, 0.7034, 0.9163], ["O", "2i", 0.38, 0.0973, 0.7026]], "relaxed_in": "r²SCAN+U (U = 1.4 eV on Ti)", "starting_structure": "a calculated one from the Materials Project"}, "values": {"refractive_index_at_long_wavelengths": 2.56, "electronic_permittivity": 6.55, "refractive_index_at_589_nm": 2.37, "refractive_index_at_589_nm_by_polarisation": {"at 13° from b": 2.18, "at 15° from a": 2.39, "at 23° from c": 2.53}, "birefringence_at_long_wavelengths": 0.476, "birefringence_at_589_nm": 0.351, "abbe_number": null, "onset_of_direct_absorption_at_1_per_μm_eV": 1.0, "onset_above_band_gap_eV": 0.27, "onset_of_direct_absorption_at_10_per_μm_eV": 1.68, "direct_absorption_at_589_nm_per_μm": 15, "efficiency_of_an_ideal_solar_cell_0.5_μm_thick_by_direct_absorption_percent": 20.2}, "ground_state": {"method": "r²SCAN+U", "program": "dft", "energy_above_hull_meV_per_atom": 62, "magnetic_order": "antiferromagnetic"}, "notes_on_the_results": {"notes": ["Every transition is moved up by 0.48 eV, which makes the least direct gap 0.90 eV, as in HSE06. The band gap in HSE06 is 0.73 eV, and without phonons nothing is absorbed between the two.", "The transition across r²SCAN+U's least direct gap is forbidden or nearly so: its Kane energy 2|p|²/m is under 0.01 eV. No transition at that point up to 3.0 eV higher has a mean Kane energy of 1 eV.", "Some polarisation reaches 1 per μm at 0.95 eV, and at 1.28 eV all of them do, a spread of 0.32 eV. The first polarisation lies at 38° from a and the last at 53° from c, 87° apart.", "Up to 8 eV, the mean ε₂, smoothed, has peaks of 3.7 at 1.8 eV, 3.6 at 2.6 eV, 1.6 at 3.7 eV and 5.3 at 5.7 eV.", "Light of 589 nm lies above the direct gap, so the index there is the real part of a complex one, which we haven't tested and which can change fast with the wavelength. The mean index doesn't rise from 656 nm to 486, where it is 2.41 and 2.24, so it has no Abbe number.", "Sunlight (AM1.5G) offers 58.9 mA/cm² above the band gap of 0.73 eV, of which a film 500 nm thick on a mirror, with no reflection at its front, absorbs 48.9 by direct transitions. With only the radiative loss of a perfect absorber with that gap, a film's efficiency would be 20.2%. That is as uncertain as the absorption near the edge.", "The shift exceeds the gap that it corrects, so the strength of the absorption near the edge is uncertain. Where that absorption is strong, the index is uncertain too, even at long wavelengths. In a magnet one shift for all transitions is crude, and those within an ion's own shell, which colour many such crystals, are missing.", "The remaining notes are on the crystal's structure and ground state.", "The lowest calculated mixture of competing phases rests on the fitted energy of Ti, with which that metal's compounds are usually off by 0.1 eV for each of its atoms, and seldom by over 0.3. Alloys and other metal-rich compounds of Ti are left out in r²SCAN+U, and one of them might lower the mixture."]}, "run_times": {"this_property": ["HSE06 single point with band energies, 2 runs (46 atoms, 18 k-points, spin-polarised): 2.0 min (bands at 6 k-points) and 2.5 min (bands at 14 k-points) on 32 vCPUs (AMD EPYC).", "PBEsol+U single point, 2 runs (46 atoms, 8 k-points, spin-polarised): 22 s each on 4 vCPUs (AMD EPYC).", "PBEsol+U search for the lowest filling of the orbitals (46 atoms, 8 k-points, spin-polarised, light settings): 89 s on 16 vCPUs (AMD EPYC).", "HSE06 single point with band energies (46 atoms, 18 k-points, bands at 6 k-points, spin-polarised): 12 min on 32 vCPUs (AMD EPYC).", "r²SCAN+U single point with independent-particle optics, 2 runs (46 atoms, 72 k-points, spin-polarised): 2.3 min (1 k-point for the optics, 153 empty bands) and 2.1 h (232 empty bands) on 16 vCPUs (AMD EPYC).", "Together these used 43 vCPU-hours."]}}